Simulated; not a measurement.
{"formula": "PrCd3P3", "space_group": "P6_3/mmc", "property": "refractive index and optical absorption", "method": {"name": "r²SCAN by independent particles, moved to HSE06's gap, without excitons, local fields, phonons or spin–orbit coupling", "program": "our DFT code"}, "notes": ["The 4f electrons of Pr are held in the core, so every transition from or to them is missing, and the real crystal can absorb light below these onsets.", "The onsets share the error of HSE06's gap. In our tests on six semiconductors with 4f electrons in the core, HSE06's gap was narrower than the measured one, mostly an edge of absorption, by 0.35 eV on average and by up to 0.6.", "The remaining notes are on the crystal's structure and ground state.", "Pr is calculated as trivalent, with its 4f electrons held in the core, so their moment and levels are left out. Its PAW file is pslibrary's, regenerated with an added f projector that was set by agreement with VASP."], "caution": "Some of these results are doubtful; see the notes after them.", "structure": {"cell": {"a": 4.294, "c": 21.169}, "sites": [["Pr", "2a", 0, 0, 0], ["Cd", "2c", "1/3", "2/3", 0.25], ["Cd", "4f", "1/3", "2/3", 0.6274], ["P", "2d", "1/3", "2/3", 0.75], ["P", "4f", "1/3", "2/3", 0.0792]], "relaxed_in": "r²SCAN", "starting_structure": "a measured one from the Crystallography Open Database"}, "values": {"refractive_index_at_long_wavelengths": 3.36, "electronic_permittivity": 11.3, "refractive_index_at_589_nm": 4.34, "refractive_index_at_589_nm_by_polarisation": {"across c": 4.31, "along c": 4.41}, "birefringence_at_long_wavelengths": 0.109, "birefringence_at_589_nm": 0.105, "abbe_number": null, "onset_of_direct_absorption_at_1_per_μm_eV": 1.65, "onset_above_band_gap_eV": 0.67, "onset_of_direct_absorption_at_10_per_μm_eV": 2.19, "direct_absorption_at_589_nm_per_μm": 7.7, "efficiency_of_an_ideal_solar_cell_0.5_μm_thick_by_direct_absorption_percent": 15.5}, "ground_state": {"method": "r²SCAN", "program": "our DFT code", "energy_above_hull_meV_per_atom": 0, "magnetic_order_without_4f_moments": "none"}, "notes_on_the_results": {"notes": ["Every transition is moved up by 0.33 eV, which makes the least direct gap 1.44 eV, as in HSE06. The band gap in HSE06 is 0.98 eV, and without phonons nothing is absorbed between the two.", "The transition across r²SCAN's least direct gap, at Γ, is allowed: its Kane energy 2|p|²/m is 1.33 eV, as a mean over polarisations (2.0 across c and 0.00 along c). That is summed over the 2 transitions within about 0.03 eV of the lowest.", "Some polarisation reaches 1 per μm at 1.63 eV, and at 1.91 eV all of them do, a spread of 0.28 eV. By axis, it is first reached at 1.63 eV across c and 1.91 eV along c.", "Up to 8 eV, the mean ε₂, smoothed, has a peak of 16 at 2.6 eV.", "Light of 589 nm lies above the direct gap, so the index there is the real part of a complex one, which we haven't tested and which can change fast with the wavelength. The mean index rises by 0.5292 from 656 to 486 nm, for an Abbe number of 6.3, which doesn't count, since the crystal absorbs at or near those wavelengths.", "Sunlight (AM1.5G) offers 49.4 mA/cm² above the band gap of 0.98 eV, of which a film 500 nm thick on a mirror, with no reflection at its front, absorbs 25.1 by direct transitions. With only the radiative loss of a perfect absorber with that gap, a film's efficiency would be 15.5%. With so indirect a gap a real film also absorbs with a phonon's help, as silicon does, and could be far more efficient.", "The remaining notes are on the crystal's structure and ground state.", "At its size, the gap in r²SCAN is typically 20 to 40% too narrow, by our tests, and can be under half the real one."], "on_the_method": {"known_error": "We have no test with 4f electrons held in the core, and in our tests on 54 other crystals with direct gaps over 1.2 eV, it missed the refractive index measured below the gap by 3% on average."}}, "run_times": {"this_property": ["Our DFT code, HSE06 single point with band energies (14 atoms, 98 k-points, bands at 4 k-points): 3.9 min on 16 vCPUs (AMD EPYC).", "Our DFT code, r²SCAN single point with independent-particle optics, 2 runs (14 atoms, 128 k-points): 25 s (1 k-point for the optics, 31 empty bands) and 9.8 min (73 empty bands) on 4 vCPUs (AMD EPYC).", "Together these used 1.7 vCPU-hours."]}}